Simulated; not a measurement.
{"formula": "CaY2ZrO6", "space_group": "R3", "property": "point defect", "of": {"defect": "Li on Ca's site"}, "method": {"name": "HSE06 supercell at one k-point, with the atoms held where r²SCAN left them after a search in PBEsol, and corrected for its size", "program": "VASP 6.6.1, with our DFT code for the band gap and the permittivities, and pydefect 0.10.1 for the correction", "known_error": "Only two deep acceptors' levels were checked, which were 0.06 and 0.13 eV deeper than measured; it binds localised holes less deeply than our study in r²SCAN, by up to 2 eV in the widest gaps."}, "notes": ["Charges from +1 to −1 were calculated, in a supercell of 60 atoms whose images lie 10.0 Å apart. There, at one mean-value k-point, away from Γ, VASP relaxed nine defect structures with PBEsol, and then, with r²SCAN, the best at each charge that the defect held. A relaxation stops, often at its first step in the second functional, once it is predicted to gain under 4 meV more in the first or 8 meV in the second, and that gain is counted. One that runs out of steps may have up to 50 meV left. The size correction (after Kumagai and Oba) uses a static permittivity of 14.8 to 15.3 by axis.", "This Li has no valence electron left to give once the defect's charge is −1, so at +1 the further holes are on the host's atoms. Only the nearest neighbours are listed, so longer bonds may be left out.", "The remaining notes are on the crystal's structure and ground state.", "The gap in r²SCAN is typically 20 to 30% too narrow, by our tests."], "caution": "Some of these results are doubtful; see the notes after them.", "structure": {"cell": {"a": 5.707, "c": 14.949}, "sites": [["Ca", "3a", 0, 0, 0], ["Y", "3a", 0, 0, 0.2188], ["Y", "3a", 0, 0, 0.7207], ["Zr", "3a", 0, 0, 0.5086], ["O", "9b", 0.01, 0.3697, 0.7807], ["O", "9b", 0.0586, 0.6748, 0.2741]], "relaxed_in": "r²SCAN", "starting_structure": "a calculated one from the Alexandria database"}, "values": {"host_band_gap_eV": 6.23, "stable_charges": [1, -1], "transition_levels": [{"charges": "+1/-1", "above_valence_band_eV": 0.95, "below_conduction_band_eV": 5.28}]}, "ground_state": {"method": "r²SCAN", "program": "our DFT code", "energy_above_hull_meV_per_atom": 43, "magnetic_order": "none"}, "notes_on_the_results": {"notes": ["VASP then ran HSE06 on three of the defect's structures and on the perfect cell, with the atoms held. Those are the states that were stable in r²SCAN or might become so, and the hybrid hasn't tested any other charge. The valence-band top is the perfect cell's highest level, moved by r²SCAN's step from its k-point to the true top, and the gap of 6.2 eV is HSE06's by our DFT code.", "As the Fermi level rises through the gap, the defect's charge goes from +1 to −1. (+1/−1) lies 0.95 eV above the valence-band top and 5.28 eV below the conduction-band bottom. It takes more than one electron at once (negative U), and there the charge 0 lies 0.19 eV higher.", "Counting from the valence-band top, the study from r²SCAN's energies, in the same gap, has (+1/0) unsettled at 0.55 eV; (0/−1) at 1.14 eV. That study's energy at a charge of 0 isn't plain r²SCAN's, whose self-interaction tends to spread a carrier. The trapped hole's energy is taken from its orbital, as calculated in the same structure without that carrier.", "At a charge of −1, it has 3 O at 2.08 Å, where Ca had 6 O at 2.29 to 2.46 Å (of which 3 O are now 2.94 Å away), and lies 0.5 Å off the site. At a charge of +1, it has 4 O at 1.98 to 2.44 Å, where Ca had 6 O at 2.29 to 2.46 Å (of which 2 O are now 2.90 Å away), and lies 0.4 Å off the site, and 2 O atoms have moved 0.6 to 0.8 Å off their sites, and two O have formed a bond of 1.52 Å.", "At a charge of +1, HSE06 leaves a force of 0.8 eV/Å, net of any in the perfect cell, on an atom, so that state might gain up to some tenths of an eV by relaxing. With self-interaction taken out, the study in r²SCAN traps a hole 1.14 eV from the valence-band top, at a charge of 0. Methods can differ by half an eV or more on such a carrier, even on one structure.", "HSE06 often makes so wide a gap too narrow, by a few tenths of an eV or, in the widest, by over 2 eV, so levels may lie further from one edge or both than is given, and one just inside the true gap may be missed."]}, "run_times": {"this_property": ["Our DFT code, r²SCAN single point (10 atoms, 4×4×4 k-mesh): 6 s on 4 vCPUs (AMD EPYC).", "Our DFT code, HSE06 single point with band energies (10 atoms, 50 k-points, bands at 6 k-points): 74 s on 16 vCPUs (AMD EPYC).", "Our DFT code, r²SCAN single point with band energies (10 atoms, 5×5×5 k-mesh, bands at 4 k-points): 5 s on 4 vCPUs (AMD EPYC).", "Our DFT code, r²SCAN DFPT Γ-point phonons, permittivity and Born charges with their ground state (10 atoms, 4×4×4 k-mesh, further k-points of its own for the field's response): 19 s on 16 vCPUs (AMD EPYC).", "pydefect, finite-size charge corrections, 16 runs: 2 to 3 s each on 4 vCPUs, summing to 34 s.", "Its runs, timed or not, include those on the perfect crystal, and the semilocal search for the defect's structures."]}}